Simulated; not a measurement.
{"formula": "AgBr", "space_group": "Fm-3m", "property": "relaxed structure and ground state", "method": {"name": "PBE0", "program": "dft", "in_general": "The crystal is relaxed with density functional theory in a plane-wave PAW code, using PBE0, a hybrid functional with a quarter of exact exchange, with spin. DFT starts from a learned potential's guess (PET-MAD or PET-OMat) where that lies near the starting structure, and from the starting structure too where the guess goes far. A few collinear magnetic orders are tried wherever a moment survives, and the relaxation keeps the starting symmetry unless such an order lowers it. All this is at 0 K, for perfectly ordered crystals, without zero-point energy, spin–orbit coupling, a Hubbard U or long-range dispersion forces. Here r²SCAN relaxes each crystal first and searches its magnetic orders. PBE0 then relaxes it again on a coarser k-mesh, and its energy is corrected to the usual mesh by the change that r²SCAN shows between the two. In HSE06, where we tested it, that leaves an error of about 2 meV per atom in an insulator, and up to 20 in a metal. Where both functionals give a crystal no moments and a gap of over 0.15 eV, and r²SCAN shows that the coarser mesh displaces its structure, that is corrected in the same way."}, "values": {"volume_Å3_per_atom": 24.73, "density_g_per_cm3": 6.3, "formation_energy_eV_per_atom": -0.499, "band_gap_eV": 2.7, "least_direct_gap_eV": 4.36, "magnetic_order": "none"}, "structure": {"cell": {"a": 5.827}, "sites": [["Ag", "4a", 0, 0, 0], ["Br", "4b", 0.5, 0.5, 0.5]], "relaxed_in": "PBE0", "starting_structure": "a measured one from the Crystallography Open Database", "before_relaxation": {"space_group": "Fm-3m", "cell": {"a": 5.772}, "sites": [["Ag", "4a", 0, 0, 0], ["Br", "4b", 0.5, 0.5, 0.5]]}}, "measured": ["Measured at an unlisted temperature: a = 5.772 Å (Hull and Keen, Physical Review B, 1999; COD 9011682). The relaxed volume is 2.9% larger."], "notes_on_the_results": {"notes": ["Relaxed AgBr: space group Fm-3m, 2 atoms in the primitive cell, 24.73 Å³ per atom, 6.30 g/cm³", "Neighbours: Ag has 6 Br at 2.91 Å [AgBr₆ octahedron]. Br has 6 Ag at 2.91 Å.", "Formation energy: −0.499 eV per atom, from fcc Ag (space group Fm-3m) and solid Br₂ (space group Cmce).", "Magnetism: no moments. No lower state with moments came from a search in r²SCAN.", "r²SCAN had relaxed the crystal to 24.20 Å³ per atom.", "Band gap (PBE0): 2.70 eV, indirect, from L to Γ. The least direct gap is 4.36 eV, at Γ. On this structure r²SCAN's gap is 1.29 eV, and its least direct gap is 3.12 eV."]}, "run_times": {"this_calculation": ["r²SCAN single point, 7 runs: from 1 s (2 atoms, 128 k-points, light settings) to 2 s (2 atoms, 9×9×9 k-mesh) on 4 vCPUs, summing to 10 s.", "r²SCAN relaxation (2 atoms, 6×6×6 k-mesh, 4 steps): 4 s on 4 vCPUs (Intel Xeon 6975P-C).", "PBE0 relaxation (2 atoms, 5×5×5 k-mesh, 4 steps): 43 s on 16 vCPUs (Intel Xeon).", "r²SCAN single point with band energies, 3 runs (2 atoms, 6×6×6 k-mesh): from 1 s (bands at 45 k-points) to 1 s (bands at 8 k-points) on 4 vCPUs (Intel Xeon), summing to 3 s.", "PBE0 single point with band energies (2 atoms, 7×7×7 k-mesh, bands at 1 k-point): 6 s on 16 vCPUs (Intel Xeon).", "Together these used 14 vCPU-minutes."]}}